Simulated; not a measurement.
{"formula": "Sc3Zr3IrTe2", "space_group": "P-62m", "property": "electron–phonon coupling and superconductivity", "method": {"name": "Harmonic phonons and their coupling to the electrons by linear response in PBEsol, with spin–orbit coupling, and then the isotropic Eliashberg equations, with an assumed μ* of 0.13, the conventional value (arXiv:cond-mat/9604124), which we take at the phonons' root mean square energy", "program": "dft", "known_error": "In our tests on 11 heavy superconductors it gave 0.4 to 3.4 times the measured transition temperatures, and typically 0.8 times."}, "notes": ["The mesh of phonons stands for a supercell 15 Å wide. The electrons' smearing of 0.4 eV, with which the phonons were calculated, can hide a weak charge-density wave. For the sums over the Fermi surface, the phonons and their coupling were interpolated onto a much denser mesh.", "Our own script gets the gap at 0 K, which is Δ and not 2Δ, from the isotropic transition by Mitrović's fit, the coherence length from that gap, and the penetration depth from λ and the plasma energy, as means over directions for a crystal without defects.", "It's in PBEsol since we don't run r²SCAN's linear response with spin–orbit coupling."], "caution": "Some of these results are doubtful; see the notes after them.", "values": {"electron_phonon_coupling_lambda": 0.48, "lambda_by_the_element_that_moves": {"Sc": 0.1, "Zr": 0.16, "Ir": 0.14, "Te": 0.08}, "three_lowest_branches_share_of_lambda_percent": 42, "most_strongly_coupled_share_of_the_zone_that_gives_half_of_lambda_percent": 30, "superconducting_temperature_K": 0.61, "superconducting_temperature_at_other_mu_star_K": {"0.10": 1.1, "0.16": 0.29}, "superconducting_temperature_anisotropic_K": 0.7, "superconducting_temperature_by_mcmillans_formula_K": 0.78, "superconducting_temperature_by_allen_and_dynes_formula_K": 0.8, "superconducting_gap_meV": 0.093, "london_penetration_depth_nm": 87, "coherence_length_nm": 440, "sommerfeld_coefficient_with_phonon_enhancement_mJ_per_K2_per_mol_of_formula_units": 23, "states_of_both_spins_at_fermi_level_per_eV_per_atom": 0.74, "plasma_energy_eV": 2.8, "root_mean_square_fermi_speed_1e6_m_per_s": 0.29, "coupling_weighted_logarithmic_mean_phonon_energy_meV": 11, "coupling_weighted_root_mean_square_phonon_energy_meV": 16, "lambda_times_mean_square_phonon_energy_meV2": 120, "phonon_energy_below_which_half_of_lambda_lies_meV": 14, "highest_phonon_energy_meV": 28}, "structure": {"cell": {"a": 7.872, "c": 3.707}, "sites": [["Sc", "3f", 0.3984, 0, 0], ["Zr", "3g", 0.7537, 0, 0.5], ["Ir", "1a", 0, 0, 0], ["Te", "2d", "1/3", "2/3", 0.5]], "relaxed_in": "r²SCAN", "starting_structure": "a calculated one from the Open Quantum Materials Database"}, "ground_state": {"method": "r²SCAN", "program": "dft", "energy_above_hull_meV_per_atom": 21, "magnetic_order": "none"}, "notes_on_the_results": {"notes": ["A separate calculation in r²SCAN, without spin–orbit coupling, found an imaginary harmonic phonon, of 2.8i meV. So the crystal may distort, or its softest phonons may depend much on the method or the meshes, and these values may be well off.", "The values aren't for the structure given, but for the one to which it relaxes again in PBEsol without spin–orbit coupling, where its volume is 3.5% smaller.", "The anisotropic transition temperature is from equations that let the gap vary over the Fermi surface, and follow the density of states away from the Fermi level. At a quarter of that temperature, the middle 90% of the states at the Fermi level have gaps of 0.069 to 0.136 meV, a spread of 67% of their mean. With a transition under 1 K, that spread is unsure, and isn't among the values.", "With an eighth of the points on the mesh for the Fermi surface, λ comes out 8% higher, and the transition 0.2 K higher. That is usually mostly the coarser mesh's own error, and no error bar. The full mesh's density of states is within 3% of the converged one. The phonons' own mesh wasn't refined."]}, "run_times": {"this_property": ["PBEsol single point, 2 runs (9 atoms): 7 s (54 k-points) and 21 s (686 k-points) on 4 vCPUs (Intel Xeon).", "PBEsol relaxation (9 atoms, 250 k-points, 6 steps): 23 s on 4 vCPUs (Intel Xeon).", "PBEsol+SOC DFPT electron–phonon coupling with its ground state, Boltzmann resistivity and Eliashberg equations (9 atoms, 128 k-points, 16-point q-mesh, 3,456-point fine k- and q-mesh): 28 min on 60 vCPUs (Intel Xeon).", "Together these used 28 vCPU-hours."]}}